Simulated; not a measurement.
{"formula": "Ca5Ag2Bi5", "space_group": "C2/m", "property": "optical response and colour of a metal", "method": {"name": "r²SCAN+rVV10", "program": "dft", "known_error": "In our tests on 21 metals, its reflectance near 633 nm missed the measured one by 4 percentage points in the median, but by 19 to 28 in copper, TiN and AuAl₂, and in an earlier test by 38 in VN."}, "notes": ["The spectrum is that of independent particles, without local fields or spin–orbit coupling. The free electrons' damping isn't calculated, but taken as 0.1 eV. The transitions between bands are smeared by 0.1 eV, and their lifetimes, which would smooth peaks and dips, are left out.", "A reflectance is a flat surface's at normal incidence, and the colour is that of its mirror reflection in daylight. They and ε are means over polarisations. The film is free-standing and has that mean ε, and the sunlight is AM1.5G. The sphere is far smaller than the wavelength, and a value for a range is a mean over photon energy.", "The lowest plasmon is taken as the first energy at which ε₁ rises through zero with an ε₂ under 2, or under 5 if that zero is sharp. The strongest peak of energy loss can lie far higher. Over 8 eV ε₁ often grazes zero, so the plasmon can be many eV wide, and another zero could have counted. Its energy hasn't been tested against measurement."], "structure": {"cell": {"a": 16.623, "b": 4.64, "c": 11.731, "beta": 129.34}, "sites": [["Ca", "2a", 0, 0, 0], ["Ca", "4i", 0.1058, 0, 0.4071], ["Ca", "4i", 0.1847, 0, 0.8146], ["Ag", "4i", 0.3675, 0, 0.7927], ["Bi", "2d", 0, 0.5, 0.5], ["Bi", "4i", 0.2581, 0, 0.3293], ["Bi", "4i", 0.4285, 0, 0.1256]], "relaxed_in": "r²SCAN+rVV10", "starting_structure": "a calculated one from the Alexandria database"}, "values": {"unscreened_plasma_energy_of_free_electrons_eV": 2.3, "least_unscreened_plasma_energy_over_polarisations_eV": 1.74, "polarisation_of_plasmon_and_onset": "in the direction in which the crystal conducts best", "lowest_plasmon_eV": 11.89, "interband_onset_eV": null, "reflectance_percent": {"450 nm": 51, "550 nm": 48, "633 nm": 49, "650 nm": 48}, "permittivity_at_633_nm": {"ε1": 11, "ε2": 20}, "interband_ε2": {"0.5 eV": 3.4, "0.75 eV": 9.9, "1 eV": 14, "1.25 eV": 13, "1.5 eV": 15, "2 eV": 21, "3 eV": 14, "5 eV": 6.2}, "colour_CIELAB": {"L*": 75, "a*": 2, "b*": -2, "C*": 3}, "sunlight_absorbed_by_an_opaque_piece_percent": 53, "daylight_through_a_10_nm_film_percent": 25, "width_of_hyperbolic_range_eV": 0.06, "absorption_of_a_small_sphere_in_water_um2_per_um3": {"400 to 700 nm": 13, "700 to 1350 nm": 3.7}, "mean_interband_ε2_from_800_to_2500_nm": 12}, "ground_state": {"method": "r²SCAN+rVV10", "program": "dft", "energy_above_hull_meV_per_atom": 53, "magnetic_order": "none"}, "notes_on_the_results": {"notes": ["The free electrons' plasma energy is 2.30 eV (3.1 at 18° from c, 1.8 along b and 1.7 at 21° from a). The plasmon is given for light polarised in the direction in which the crystal conducts best. That polarisation's ε₁ first rises through zero at 0.53 eV, but with an ε₂ of 13 that is too damped to count as a plasmon. The lowest zero that is sharp, or has little loss, is the plasmon at 11.89 eV.", "Up to 8 eV, the mean ε₂ of the transitions between bands has a local peak of 21 at 2.0 eV. For light polarised in the direction in which the crystal conducts best, the ε₂ of the transitions between bands is already over 1 at 0.3 eV, the lowest energy that is looked at, so no onset is given. A clear window, in which it stays under 1 just above the plasmon, is looked for only where the plasmon lies under 5 eV.", "At 633 nm, by axis, ε is −1.6 + 14i at 12° from c, 15 + 6.5i along b and 19 + 40i at 27° from a. Depending on the polarisation, the reflectance runs from 38 to 60%, a contrast of 23 points by the unrounded values.", "The absorption of a small sphere of it in water has no strong, clear peak between 0.5 and 5 eV, but rises to 83 μm² per μm³ by 5 eV. The sphere's plasmon needs ε₁ near −3.5 and a small ε₂.", "From 0.40 eV to 0.46 eV the crystal is hyperbolic: ε₁ is negative for one polarisation and positive for another, and in both larger in size than ε₂. The loss matters least at 0.42 eV, where ε is −9.5 + 6.7i along b and 8.5 + 5.5i at 20° from a. Its lower end is set by the positive ε₁, and just beyond it ε is 5.6 + 6.4i at 20° from a. Its upper end is set by the negative ε₁, and just beyond it ε is −4.5 + 4.9i along b."]}, "run_times": {"this_property": ["r²SCAN+rVV10 single point with independent-particle optics (12 atoms, 180 k-points, 90-point k-mesh for the optics, 202 bands, k·p interpolation between the k-points): 97 s on 16 vCPUs (Intel Xeon)."]}}